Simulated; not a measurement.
{"formula": "Cs2IrAgH6", "space_group": "P-3m1", "property": "spin–orbit splittings at the band edges", "method": {"name": "r²SCAN with spin–orbit coupling", "program": "dft", "known_error": "In our tests on 11 semiconductors with no atom heavier than tellurium, r²SCAN's split-off energies were typically 5% under the measured ones (in Carrier and Wei, arXiv:cond-mat/0403409), while its gaps are usually too narrow, and its spin splittings have had only one test against measurement (Sakano et al., arXiv:1205.3005)."}, "notes": ["The bands, and so the gap, were made self-consistent with spin–orbit coupling, with no atom moved.", "The crystal has an inversion, which with time reversal keeps every level twofold, so no band's spins are split.", "The remaining notes are on the crystal's structure and ground state.", "The gap in r²SCAN is typically 20 to 30% too narrow, by our tests.", "With spin–orbit coupling a gap in r²SCAN is usually too narrow, so it needn't be nearer the real one than the gap without."], "caution": "Some of these results are doubtful; see the notes after them.", "values": {"r²SCAN_gap_without_the_coupling_eV": 3.38, "r²SCAN_gap_with_the_coupling_eV": 3.23, "valence_top_at": "Γ", "conduction_bottom_at": "M", "valence_spin_splitting_meV": 0, "valence_spin_splitting_coefficient_α_eV_Å": 0, "conduction_spin_splitting_meV": 0, "conduction_spin_splitting_coefficient_α_eV_Å": 0}, "structure": {"cell": {"a": 6.249, "c": 5.359}, "sites": [["Cs", "2d", "1/3", "2/3", 0.259], ["Ir", "1a", 0, 0, 0], ["Ag", "1b", 0, 0, 0.5], ["H", "6i", 0.1301, 0.8699, 0.8289]], "relaxed_in": "r²SCAN", "starting_structure": "a calculated one from the Alexandria database"}, "ground_state": {"method": "r²SCAN", "program": "dft", "energy_above_hull_meV_per_atom": 7, "magnetic_order": "none"}, "notes_on_the_results": {"notes": ["Without the coupling, the valence edge at Γ has three levels within 380 meV. With it, the second pair of levels there lies 207 meV lower than the first, and the third 610 meV lower. The closest fit to one threefold level has a split-off energy of 378 meV. That doesn't count as a value, since levels so far apart may be unrelated, and fit by chance.", "Without the coupling, the conduction edge isn't a threefold level that lies clear of the other bands, so it gets no split-off energy."]}, "run_times": {"this_property": ["r²SCAN+SOC single point with band energies (10 atoms, 80 k-points, with a search for the band edges over many further k-points): 6 s on 16 vCPUs (AMD EPYC)."]}}